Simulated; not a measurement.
{"formula": "Sr4AuBi2", "space_group": "R-3m", "property": "optical response and colour of a metal", "method": {"name": "r²SCAN+rVV10", "program": "dft", "known_error": "In our tests on 21 metals, its reflectance near 633 nm missed the measured one by 4 percentage points in the median, but by 19 to 28 in copper, TiN and AuAl₂, and in an earlier test by 38 in VN."}, "notes": ["The spectrum is that of independent particles, without local fields or spin–orbit coupling. The free electrons' damping isn't calculated, but taken as 0.1 eV. The transitions between bands are smeared by 0.1 eV, and their lifetimes, which would smooth peaks and dips, are left out.", "A reflectance is a flat surface's at normal incidence, and the colour is that of its mirror reflection in daylight. They and ε are means over polarisations. The film is free-standing and has that mean ε, and the sunlight is AM1.5G. The sphere is far smaller than the wavelength, and a value for a range is a mean over photon energy.", "The lowest plasmon is taken as the first energy at which ε₁ rises through zero with an ε₂ under 2, or under 5 if that zero is sharp. The strongest peak of energy loss can lie far higher. Over 8 eV ε₁ often grazes zero, so the plasmon can be many eV wide, and another zero could have counted. Its energy hasn't been tested against measurement."], "structure": {"cell": {"a": 5.598, "c": 27.554}, "sites": [["Sr", "6c", 0, 0, 0.1213], ["Sr", "6c", 0, 0, 0.3708], ["Au", "3a", 0, 0, 0], ["Bi", "6c", 0, 0, 0.2458]], "relaxed_in": "r²SCAN+rVV10", "starting_structure": "a calculated one from the Alexandria database"}, "values": {"unscreened_plasma_energy_of_free_electrons_eV": 2.49, "polarisation_of_plasmon_and_onset": "none, as they are those of the mean ε", "lowest_plasmon_eV": 8.34, "interband_onset_eV": null, "reflectance_percent": {"450 nm": 51, "550 nm": 37, "633 nm": 32, "650 nm": 32}, "permittivity_at_633_nm": {"ε1": 9.3, "ε2": 6.5}, "interband_ε2": {"0.5 eV": 9.2, "0.75 eV": 12, "1 eV": 8.9, "1.25 eV": 3.1, "1.5 eV": 4.1, "2 eV": 6.2, "3 eV": 14, "5 eV": 4.4}, "colour_CIELAB": {"L*": 67, "a*": -1, "b*": -16, "C*": 16}, "sunlight_absorbed_by_an_opaque_piece_percent": 63, "daylight_through_a_10_nm_film_percent": 41, "width_of_hyperbolic_range_eV": 0.0, "absorption_of_a_small_sphere_in_water_um2_per_um3": {"400 to 700 nm": 10, "700 to 1350 nm": 7.0}, "mean_interband_ε2_from_800_to_2500_nm": 7.7}, "ground_state": {"method": "r²SCAN+rVV10", "program": "dft", "energy_above_hull_meV_per_atom": 96, "magnetic_order": "none"}, "notes_on_the_results": {"notes": ["The mean ε₁ first rises through zero at 0.60 eV, but with an ε₂ of 15 that is too damped to count as a plasmon. The lowest zero that is sharp, or has little loss, is the plasmon at 8.34 eV. By axis, the lowest plasmons are: none under 8 eV (a zero at 0.84 eV is too damped) across c and 1.23 eV (a zero at 0.53 eV is too damped) along c.", "Up to 8 eV, the mean ε₂ of the transitions between bands has local peaks of 13 at 0.7 eV, 21 at 2.7 eV and 6.2 at 5.7 eV. It is already over 1 at 0.3 eV, the lowest energy that is looked at, so no onset is given. A clear window, in which it stays under 1 just above the plasmon, is looked for only where the plasmon lies under 5 eV.", "Between 0.5 and 5 eV, a small sphere of it in water absorbs with its most prominent peak at 4.08 eV, where its cross-section for each volume is 73 μm² per μm³ and ε is −1.8 + 5.2i for the polarisation that absorbs most. The sphere's plasmon needs ε₁ near −3.5 and a small ε₂.", "From 0.53 eV to 0.83 eV, ε₁ is negative for one polarisation and positive for another, and that is the widest of several such stretches. But to count as hyperbolic it has to be larger in size than ε₂ in both, and no such range is 0.05 eV wide. Within that stretch it comes nearest at 0.56 eV, where ε is −3.3 + 15i across c and 2.6 + 12i along c."]}, "run_times": {"this_property": ["r²SCAN+rVV10 single point with independent-particle optics (7 atoms, 256 k-points, 132 bands, k·p interpolation between the k-points): 2.0 min on 4 vCPUs (Intel Xeon)."]}}